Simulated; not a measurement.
{"material": "amorphous SiO₂/largely crystalline HfO₂ with an oxide layer of 75% Sc and 25% Sm", "family": "dipole layers between amorphous silica and largely crystalline hafnia", "design": {"dopant": "Sm", "codopant": "Sc", "share": 75}, "added_cations_1e14_per_cm2": {"Sc": 5.44, "Sm": 1.81}, "method": "Learned potentials made this structure. NEP89 quenched the two films, and PET-MAD relaxed them, and then, with every mass set to 25 u, melted the middle of the stack at 5000 K, held it at 3200 K for 4.5 ps, cooled it to 1400 K in 9 ps and then to 100 K, and relaxed it. r²SCAN in our DFT code at 500 eV (PAW, Γ point, dipole correction) then relaxed it for up to 12 steps, towards 0.12 eV/Å. Atoms tagged 0 stayed where the potentials put them, and those tagged 2 moved as one body. The undoped stacks' and crystalline oxides' values were calculated beforehand in our DFT code, with the same PAW files. A threshold shift is the vacuum step of a blank, which is the same stack with a layer of HfO₂, less this stack's. The learned potential is poor for open 4f shells, so it melted Y in place of Sm, and only the DFT relaxation tells the two apart. There Sm is trivalent, with its 4f electrons held in the core, so their levels are left out of the gap.", "check_against_measurements": "This method missed its check: for six elements, differences between mean shifts were 0.32 V off, where 0.25 was allowed and predicting no change gives 0.44. That supports a large change's direction, and not its size. The other quantities are unchecked. Measured with Sc alone, in other stacks: −0.05 V for a whole film of its oxide, with fixed charge taken out (Adachi et al., ECS Transactions 11(4), 157, 2007). No measured shift was compared for Sm.", "limits": "There is no silicon channel, gate metal or fixed charge, and the layer was put at the interface by hand. The potentials have no explicit long-range electrostatics. PET-MAD's energies favour large dipoles more than r²SCAN's do, so it probably exaggerates differences between layers. The slab's free faces can set its gap. The melt's height is fixed by an assumed volume for each oxide, which the added thickness mostly repeats.", "note": "This is one small glass. Its step scatters from glass to glass by 0.6 to 1.2 V, depending on the layer, so only the mean of many is a prediction. A state's shares are as our DFT code divides it among the atoms, and another division would give other shares.", "caution": "Some of these results are doubtful; see the notes after them.", "zero_of_the_shifts": "The blank only adds HfO₂ to HfO₂, which should shift nothing, yet its vacuum step lies 0.26 ± 0.05 V from that of the stack with no layer, for an unknown cause. So the zero of these shifts is unsure by about that much, and those from the blank were mostly more negative than the measured ones. This layer's mean shift is negative from the blank and positive from the stack with no layer, so the calculation doesn't show which way it moves a threshold.", "threshold_shift_of_all_cells_V": {"mean": -0.193, "standard_error": 0.064, "cells": 128, "mean_from_the_stack_with_no_layer": 0.072}, "r2SCAN": {"vacuum_step_hafnia_less_silica_eV": -2.035, "slab_gap_eV": 4.021, "highest_filled_state_shares": {"O": 0.94, "Si": 0.01, "Hf": 0.02, "Sm": 0.01, "Sc": 0.02}, "lowest_empty_state_shares": {"O": 0.4, "Si": 0.0, "Hf": 0.6, "Sm": 0.0, "Sc": 0.0}, "threshold_shift_V": 0.806, "largest_force_left_eV_per_angstrom": 0.114, "dopants": {"Sc": {"effective_coordination_number": 4.8, "oxygen_bond_angstrom": 2.086, "share_of_its_oxygens_on_Si": 0.21, "share_of_its_oxygens_on_Hf": 0.83}, "Sm": {"effective_coordination_number": 6.13, "oxygen_bond_angstrom": 2.373, "share_of_its_oxygens_on_Si": 0.08, "share_of_its_oxygens_on_Hf": 0.85}}, "Si_O_Si_bridges": 45, "oxygens_on_one_Si": 6, "O_O_bonds": 0}, "structure_from_the_learned_potentials": {"cell_angstrom": [10.5, 10.5, 29.0], "elements": "O Si O O Si Si O O O O O Si O Si O Si O O Si O O O O Si Si O Si O Si O Si O O O Si Si O O Si O O O Si O Si O Si Si Si O O O Si Si O O O Si O O O O O O O Si O O O O O O O O O Hf Hf O O O O O O O O Hf O O O O O O O Hf O O O O O O Hf Hf O O O O Hf O Hf Hf O O O Hf Hf O O O O Hf O O O Hf O Hf O O O Hf Hf Hf O Hf O Hf O Hf Hf Hf Hf O O Hf O O Sm O O O Sc Sc Sc Sc O O O O Sm O Sc O O Sc", "tags": "10000011001001100010110110111100101010111001000100110000111000100000101021221112222212211222121221111221111112211112122111212222222222111122111111111111111111111111", "positions_angstrom": [[8.279, 9.357, 9.832], [5.124, 1.172, 6.425], [5.323, 3.706, 8.763], [8.865, 1.651, 6.128], [7.66, 2.62, 6.646], [10.136, 1.412, 7.098], [8.95, 2.226, 10.453], [4.043, 0.482, 10.579], [8.237, 4.099, 6.394], [4.528, 6.225, 8.769], [1.684, 8.306, 13.092], [8.641, 9.618, 8.254], [7.549, 8.554, 5.403], [3.982, 1.1, 12.099], [3.282, 2.545, 11.974], [0.167, 6.698, 8.789], [8.772, 8.165, 7.552], [3.753, 8.69, 9.23], [3.013, 10.066, 9.658], [9.89, 0.076, 7.976], [10.03, 4.425, 10.597], [8.267, 0.665, 12.183], [0.75, 8.021, 7.992], [9.638, 7.224, 11.554], [1.725, 9.734, 12.387], [2.434, 0.303, 8.288], [7.343, 8.367, 10.803], [8.135, 6.954, 11.058], [2.329, 3.48, 11.089], [3.234, 4.316, 10.078], [5.025, 7.752, 8.813], [9.002, 6.321, 5.584], [6.382, 1.872, 10.5], [10.246, 2.674, 8.126], [9.417, 10.206, 12.743], [6.013, 2.256, 8.959], [9.578, 8.709, 12.155], [3.163, 4.462, 7.365], [10.208, 2.975, 9.789], [1.627, 4.516, 12.117], [6.829, 8.889, 12.228], [3.552, 1.296, 6.044], [1.809, 5.321, 7.063], [5.13, 1.283, 13.213], [9.44, 5.14, 6.612], [1.423, 5.681, 8.616], [2.34, 0.419, 6.678], [10.493, 4.574, 12.198], [8.935, 7.883, 5.944], [7.305, 10.165, 7.53], [1.847, 9.719, 10.752], [7.24, 3.052, 12.683], [4.047, 4.688, 8.757], [1.264, 8.144, 6.443], [5.156, 1.198, 8.062], [0.493, 4.634, 6.343], [6.098, 7.936, 9.931], [7.701, 2.035, 11.498], [3.03, 0.059, 12.997], [9.471, 5.82, 8.09], [0.996, 1.225, 6.273], [10.416, 8.448, 5.54], [10.165, 6.145, 12.645], [2.024, 6.709, 6.197], [6.22, 2.295, 5.934], [6.49, 9.203, 6.482], [7.465, 2.416, 8.25], [5.609, 8.139, 7.337], [0.091, 7.207, 10.281], [2.268, 9.375, 6.156], [1.216, 2.562, 10.301], [5.518, 10.246, 5.747], [4.464, 5.053, 23.547], [5.413, 7.11, 17.597], [6.948, 10.302, 21.78], [8.423, 3.302, 23.166], [9.404, 6.726, 19.501], [5.708, 8.57, 19.921], [2.991, 7.115, 15.738], [1.699, 3.299, 21.781], [4.466, 8.551, 23.544], [6.946, 3.303, 21.784], [9.671, 3.311, 21.579], [4.467, 1.552, 23.544], [2.71, 6.332, 18.592], [5.834, 5.053, 22.074], [4.424, 10.304, 21.587], [5.812, 1.733, 15.621], [8.02, 0.221, 18.67], [1.699, 6.799, 21.783], [2.024, 1.547, 23.594], [9.718, 1.554, 23.533], [8.444, 8.983, 16.734], [0.585, 5.05, 22.066], [7.938, 6.642, 17.904], [7.278, 8.553, 23.595], [2.023, 5.047, 23.596], [0.061, 1.566, 19.919], [0.343, 8.427, 15.763], [5.577, 1.59, 19.951], [1.779, 1.657, 17.479], [0.588, 8.548, 22.064], [4.42, 6.804, 21.588], [5.322, 5.081, 19.768], [0.426, 8.494, 19.886], [0.412, 4.997, 19.875], [6.897, 1.582, 17.433], [5.705, 10.296, 17.784], [7.102, 8.734, 18.209], [0.589, 1.548, 22.063], [7.279, 1.551, 23.594], [3.083, 0.721, 16.392], [9.965, 3.553, 13.285], [9.851, 10.403, 16.003], [4.291, 3.113, 19.333], [2.024, 8.55, 23.594], [3.307, 8.793, 19.046], [6.948, 6.802, 21.784], [1.701, 10.3, 21.778], [6.25, 3.374, 14.444], [5.189, 8.944, 14.948], [7.643, 3.934, 15.657], [9.717, 5.054, 23.54], [9.612, 3.361, 19.472], [9.719, 8.551, 23.535], [8.424, 6.8, 23.168], [4.419, 3.308, 21.589], [9.671, 6.803, 21.579], [7.277, 5.052, 23.597], [3.169, 3.298, 23.173], [8.425, 10.301, 23.164], [5.836, 1.552, 22.072], [9.674, 10.303, 21.579], [3.171, 10.298, 23.17], [8.329, 5.023, 19.819], [5.034, 6.91, 15.601], [2.722, 3.492, 18.044], [4.359, 6.988, 19.38], [3.171, 6.798, 23.173], [5.837, 8.553, 22.072], [4.483, 10.364, 19.429], [8.412, 8.486, 19.697], [0.058, 6.711, 17.86], [9.739, 10.181, 19.51], [5.573, 3.249, 17.863], [0.576, 1.517, 15.782], [1.631, 8.263, 17.764], [0.146, 3.371, 17.686], [0.446, 0.225, 12.752], [0.507, 10.357, 17.846], [1.319, 7.085, 14.605], [7.044, 8.871, 14.155], [1.343, 5.016, 18.018], [9.108, 7.004, 16.196], [7.181, 7.16, 15.083], [0.001, 5.626, 15.479], [8.886, 9.916, 14.257], [5.184, 5.061, 14.813], [9.745, 3.38, 15.421], [3.098, 1.291, 19.162], [6.934, 4.783, 18.364], [8.485, 1.345, 16.229], [7.979, 2.997, 18.439], [4.408, 0.354, 14.973]]}, "structure_after_r2SCAN": {"cell_angstrom": [10.5, 10.5, 29.0], "elements": "O Si O O Si Si O O O O O Si O Si O Si O O Si O O O O Si Si O Si O Si O Si O O O Si Si O O Si O O O Si O Si O Si Si Si O O O Si Si O O O Si O O O O O O O Si O O O O O O O O O Hf Hf O O O O O O O O Hf O O O O O O O Hf O O O O O O Hf Hf O O O O Hf O Hf Hf O O O Hf Hf O O O O Hf O O O Hf O Hf O O O Hf Hf Hf O Hf O Hf O Hf Hf Hf Hf O O Hf O O Sm O O O Sc Sc Sc Sc O O O O Sm O Sc O O Sc", "tags": "10000011001001100010110110111100101010111001000100110000111000100000101021221112222212211222121221111221111112211112122111212222222222111122111111111111111111111111", "positions_angstrom": [[8.298, 9.312, 9.82], [5.124, 1.172, 6.425], [5.323, 3.706, 8.763], [8.865, 1.651, 6.128], [7.66, 2.62, 6.646], [10.136, 1.412, 7.098], [8.937, 2.278, 10.382], [3.995, 0.521, 10.566], [8.237, 4.099, 6.394], [4.528, 6.225, 8.769], [1.764, 8.103, 12.86], [8.641, 9.618, 8.254], [7.549, 8.554, 5.403], [3.892, 1.079, 12.104], [3.133, 2.499, 12.047], [0.167, 6.698, 8.789], [8.772, 8.165, 7.552], [3.753, 8.69, 9.23], [3.014, 10.065, 9.632], [9.89, 0.076, 7.976], [10.039, 4.466, 10.496], [8.344, 0.544, 11.935], [0.75, 8.021, 7.992], [9.593, 7.1, 11.485], [1.741, 9.582, 12.29], [2.434, 0.303, 8.288], [7.354, 8.327, 10.779], [8.112, 6.87, 10.934], [2.316, 3.494, 11.099], [3.265, 4.288, 10.099], [5.025, 7.752, 8.813], [9.002, 6.321, 5.584], [6.38, 1.853, 10.488], [10.246, 2.674, 8.126], [9.412, 10.078, 12.583], [6.013, 2.256, 8.959], [9.601, 8.564, 12.092], [3.163, 4.462, 7.365], [10.212, 2.993, 9.747], [1.616, 4.6, 12.089], [6.925, 8.817, 12.234], [3.552, 1.296, 6.044], [1.809, 5.321, 7.063], [5.042, 1.297, 13.208], [9.44, 5.14, 6.612], [1.423, 5.681, 8.616], [2.34, 0.419, 6.678], [10.471, 4.496, 12.095], [8.935, 7.883, 5.944], [7.305, 10.165, 7.53], [1.817, 9.696, 10.669], [7.318, 2.837, 12.717], [4.047, 4.688, 8.757], [1.264, 8.144, 6.443], [5.156, 1.198, 8.062], [0.493, 4.634, 6.343], [6.065, 7.962, 9.952], [7.741, 1.95, 11.422], [3.041, -0.097, 12.935], [9.471, 5.82, 8.09], [0.996, 1.225, 6.273], [10.416, 8.448, 5.54], [10.045, 6.02, 12.618], [2.024, 6.709, 6.197], [6.22, 2.295, 5.934], [6.49, 9.203, 6.482], [7.465, 2.416, 8.25], [5.609, 8.139, 7.337], [0.134, 7.143, 10.295], [2.268, 9.375, 6.156], [1.202, 2.597, 10.302], [5.518, 10.246, 5.747], [4.726, 4.52, 23.152], [5.583, 6.646, 17.231], [7.21, 9.769, 21.385], [8.685, 2.77, 22.772], [9.66, 6.214, 19.098], [5.942, 8.025, 19.553], [3.05, 6.715, 15.354], [1.96, 2.766, 21.386], [4.728, 8.018, 23.149], [7.207, 2.771, 21.389], [9.932, 2.778, 21.184], [4.728, 1.019, 23.149], [2.982, 5.767, 18.155], [6.095, 4.52, 21.679], [4.685, 9.772, 21.192], [6.006, 1.108, 15.452], [8.195, -0.404, 18.341], [1.96, 6.266, 21.388], [2.286, 1.014, 23.199], [9.98, 1.022, 23.138], [8.424, 8.509, 16.206], [0.847, 4.517, 21.671], [8.149, 6.169, 17.502], [7.54, 8.021, 23.2], [2.285, 4.514, 23.201], [0.361, 1.04, 19.462], [0.344, 7.953, 15.309], [5.82, 1.051, 19.526], [1.858, 1.136, 17.318], [0.85, 8.016, 21.669], [4.682, 6.272, 21.194], [5.562, 4.543, 19.376], [0.648, 7.969, 19.536], [0.667, 4.498, 19.492], [7.053, 1.002, 17.249], [5.852, 9.71, 17.444], [7.276, 8.167, 17.854], [0.85, 1.016, 21.668], [7.541, 1.019, 23.199], [3.152, -0.017, 16.324], [10.0, 3.282, 12.97], [9.997, 9.966, 15.698], [4.492, 2.604, 18.972], [2.286, 8.018, 23.2], [3.5, 8.224, 18.813], [7.209, 6.269, 21.39], [1.963, 9.767, 21.383], [6.232, 2.895, 14.395], [5.257, 8.531, 14.737], [7.646, 3.54, 15.704], [9.979, 4.522, 23.145], [9.82, 2.861, 19.113], [9.98, 8.018, 23.14], [8.686, 6.268, 22.773], [4.68, 2.775, 21.194], [9.933, 6.271, 21.184], [7.538, 4.519, 23.202], [3.431, 2.766, 22.778], [8.686, 9.768, 22.77], [6.097, 1.019, 21.678], [9.936, 9.77, 21.184], [3.432, 9.766, 22.775], [8.584, 4.523, 19.344], [5.143, 6.457, 15.271], [2.88, 2.941, 17.71], [4.58, 6.432, 19.023], [3.432, 6.266, 22.778], [6.098, 8.02, 21.677], [4.64, 9.826, 19.059], [8.641, 7.93, 19.317], [0.293, 6.246, 17.452], [9.939, 9.609, 19.158], [5.719, 2.711, 17.478], [0.778, 1.032, 15.527], [1.952, 7.812, 17.245], [0.311, 2.904, 17.341], [0.46, 0.042, 12.716], [0.619, 9.787, 17.493], [1.408, 6.642, 14.165], [7.183, 8.539, 14.172], [1.553, 4.537, 17.597], [9.274, 6.516, 15.81], [7.189, 6.658, 14.734], [0.166, 5.145, 15.14], [8.828, 9.851, 14.058], [5.154, 4.544, 14.661], [9.818, 2.895, 15.147], [3.283, 0.798, 18.928], [7.186, 4.19, 17.827], [8.698, 0.927, 16.105], [8.112, 2.395, 18.287], [4.472, -0.097, 14.843]]}, "notes_on_the_results": {"known_limit": "Where our DFT code holds a lanthanide's 4f shell in the core, it uses pslibrary's PAW files with an added f projector. That projector was set by agreement with VASP, so a repeat in VASP isn't wholly independent. "}, "run_times": ["melt and quench of 2 cells with the learned potential PET-MAD, 64 runs (164 atoms): 2,531 to 5,647 s each on 4 vCPUs (AMD EPYC, Intel Xeon).", "r²SCAN relaxation in our DFT code, 128 runs (164 atoms): 131 to 772 s each on 16 vCPUs (AMD EPYC, Intel Xeon).", "HSE06 single point in our DFT code, 4 runs (164 atoms): 539 to 1,003 s each on 16 vCPUs (AMD EPYC, Intel Xeon)."]}